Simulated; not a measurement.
{"formula": "Cs2Sc2HfSe6", "space_group": "C2/m", "property": "spin–orbit splittings at the band edges", "method": {"name": "r²SCAN with spin–orbit coupling", "program": "dft", "known_error": "In our tests on 11 semiconductors with no atom heavier than tellurium, r²SCAN's split-off energies were typically 5% under the measured ones (in Carrier and Wei, arXiv:cond-mat/0403409), while its gaps are usually too narrow, and its spin splittings have had only one test against measurement (Sakano et al., arXiv:1205.3005)."}, "notes": ["The bands, and so the gap, were made self-consistent with spin–orbit coupling, with no atom moved.", "The crystal has an inversion, which with time reversal keeps every level twofold, so no band's spins are split.", "Coordinates of k are in the reciprocal axes of the conventional cell.", "The remaining notes are on the crystal's structure and ground state.", "The gap in r²SCAN+rVV10 is typically 20 to 30% too narrow, by our tests.", "With spin–orbit coupling a gap in r²SCAN+rVV10 is usually too narrow, so it needn't be nearer the real one than the gap without."], "caution": "Some of these results are doubtful; see the notes after them.", "values": {"r²SCAN_gap_without_the_coupling_eV": 1.52, "r²SCAN_gap_with_the_coupling_eV": 1.37, "valence_top_at": "Γ", "conduction_bottom_at": "zone-boundary point k = (0, 1, 0)", "valence_spin_splitting_meV": 0, "valence_spin_splitting_coefficient_α_eV_Å": 0, "conduction_spin_splitting_meV": 0, "conduction_spin_splitting_coefficient_α_eV_Å": 0}, "structure": {"cell": {"a": 6.748, "b": 11.689, "c": 8.758, "beta": 105.15}, "sites": [["Cs", "4g", 0, 0.1675, 0], ["Sc", "4h", 0, 0.3327, 0.5], ["Hf", "2c", 0, 0, 0.5], ["Se", "4i", 0.2707, 0, 0.3226], ["Se", "8j", 0.2262, 0.1633, 0.678]], "relaxed_in": "r²SCAN+rVV10", "starting_structure": "a calculated one from the Alexandria database"}, "ground_state": {"method": "r²SCAN+rVV10", "program": "dft", "energy_above_hull_meV_per_atom": 0, "magnetic_order": "none"}, "notes_on_the_results": {"notes": ["Without the coupling, the valence edge at Γ has three levels within 624 meV. With it, the second pair of levels there lies 238 meV lower than the first, and the third 855 meV lower. The closest fit to one threefold level has a split-off energy of 449 meV. That doesn't count as a value, since levels so far apart may be unrelated, and fit by chance.", "Without the coupling, the conduction edge isn't a threefold level that lies clear of the other bands, so it gets no split-off energy."]}, "run_times": {"this_property": ["r²SCAN single point, 2 runs (11 atoms): 6 s (30 k-points) and 13 s (120 k-points) on 4 vCPUs (AMD EPYC).", "r²SCAN single point with band energies (11 atoms, 30 k-points, bands at 76 k-points): 16 s on 16 vCPUs (Intel Xeon).", "r²SCAN single point with band energies, 2 runs (11 atoms, 30 k-points): 17 s (bands at 44 k-points) and 28 s (bands at 34 k-points) on 4 vCPUs.", "r²SCAN+SOC single point with band energies (11 atoms, 30 k-points, with a search for the band edges over many further k-points): 29 s on 16 vCPUs (Intel Xeon).", "Together these used 16 vCPU-minutes."]}}